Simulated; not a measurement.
{"series": "He through openings in monolayer 1H-MoTe₂", "what_changes": "the opening", "about": "These values are gathered from the members' own records, and the series may have further members that aren't given here. A pair of members is compared in the methods that have both. The methods disagree on it if two put it in opposite orders, each by more than any stated margin, and it's otherwise too close to tell if one is within that margin. Signs are counted likewise. A percentage is null where the mean size is within the margin. Agreement between methods doesn't show that they're right.", "quantities": [{"quantity": "the highest saddle on the lowest way through that was found, over the free gas and the empty sheet (negative where it's no barrier to a molecule that comes from the gas), in eV", "methods_and_checks": ["Plane-wave PAW DFT in VASP 6.6.1, on a neutral, free-standing sheet. r²SCAN+rVV10 (in TaS₂ and NbS₂, rev-vdW-DF2) relaxed the minima and paths, which the learned potential PET-MAD-S 1.6 proposed, and the other functionals are single points at its structures. Energies are static, with no zero-point terms. This kind missed four of its five marks against measurements, in r²SCAN+rVV10, one of them only for want of two rates. The barriers out of bilayer silica's cage for Ar, Kr and Xe are 1% under, 11% over and 22% over those that we infer from release temperatures on Ru (Zhong et al., Adv. Funct. Mater. 29, 1806583), so their rise from Ar to Xe is 57% too steep. Ten wells on graphene are 19% deeper in all than values scaled from graphite's, and neon's twice as deep. Three wells' heights are within 4%. Of twelve measured limits on rates through perfect sheets, ten are met, and for two we have no rate. We found no measured barrier for a known vacancy, boundary or hole, so those are unchecked. The search can miss a lower path or minimum. Eight random cases were searched again, harder and from another seed: seven gave the same within 2 meV, and one a top 16% higher. In cells 1.8 times as large, three cases on graphene and h-BN had tops and wells within 7%. The other functionals are at the main one's lattice constant, so part of their spread is strain. In graphene and h-BN, RPBE gains about 0.8 eV for each Å by which the sheet's bonds lengthen in all, which can be most of a low barrier, and rev-vdW-DF2 a third of that. On the chalcogenides that turns the relaxations' noise into up to 0.01 eV, or all of helium's well. "], "members": [{"member": "no defect", "r²SCAN+rVV10": 3.76, "HSE06+D3(BJ)": 3.74, "rev-vdW-DF2": 3.69, "RPBE+D3(0)": 3.81}, {"member": "one Te vacancy in the upper face", "r²SCAN+rVV10": 3.79, "HSE06+D3(BJ)": 3.59, "rev-vdW-DF2": 3.9, "RPBE+D3(0)": 3.98}], "agreement": {"margin": 0.05, "all methods": {"on_each_member's_sign": {"agree": 2, "disagree": 0}, "on_each_pair's_order": {"agree": 0, "disagree": 1}}, "HSE06+D3(BJ) against r²SCAN+rVV10": {"on_each_member's_sign": {"agree": 2, "disagree": 0}, "on_each_pair's_order": {"agree": 0, "disagree": 0, "too_close_to_tell": 1}, "mean_difference": -0.11, "mean_absolute_difference_as_percent_of_the_mean_size": 2.9, "mean_absolute_difference_in_changes_between_members_as_percent_of_their_mean_size": null}, "rev-vdW-DF2 against r²SCAN+rVV10": {"on_each_member's_sign": {"agree": 2, "disagree": 0}, "on_each_pair's_order": {"agree": 0, "disagree": 0, "too_close_to_tell": 1}, "mean_difference": 0.02, "mean_absolute_difference_as_percent_of_the_mean_size": 2.4, "mean_absolute_difference_in_changes_between_members_as_percent_of_their_mean_size": null}, "RPBE+D3(0) against r²SCAN+rVV10": {"on_each_member's_sign": {"agree": 2, "disagree": 0}, "on_each_pair's_order": {"agree": 0, "disagree": 0, "too_close_to_tell": 1}, "mean_difference": 0.12, "mean_absolute_difference_as_percent_of_the_mean_size": 3.2, "mean_absolute_difference_in_changes_between_members_as_percent_of_their_mean_size": null}}}, {"quantity": "the lowest unbonded minimum that was found at the opening before any hump of the way through, from above, over the free gas and the empty sheet (negative where it binds), in eV", "methods_and_checks": ["Plane-wave PAW DFT in VASP 6.6.1, on a neutral, free-standing sheet. r²SCAN+rVV10 (in TaS₂ and NbS₂, rev-vdW-DF2) relaxed the minima and paths, which the learned potential PET-MAD-S 1.6 proposed, and the other functionals are single points at its structures. Energies are static, with no zero-point terms. This kind missed four of its five marks against measurements, in r²SCAN+rVV10, one of them only for want of two rates. The barriers out of bilayer silica's cage for Ar, Kr and Xe are 1% under, 11% over and 22% over those that we infer from release temperatures on Ru (Zhong et al., Adv. Funct. Mater. 29, 1806583), so their rise from Ar to Xe is 57% too steep. Ten wells on graphene are 19% deeper in all than values scaled from graphite's, and neon's twice as deep. Three wells' heights are within 4%. Of twelve measured limits on rates through perfect sheets, ten are met, and for two we have no rate. We found no measured barrier for a known vacancy, boundary or hole, so those are unchecked. The search can miss a lower path or minimum. Eight random cases were searched again, harder and from another seed: seven gave the same within 2 meV, and one a top 16% higher. In cells 1.8 times as large, three cases on graphene and h-BN had tops and wells within 7%. The other functionals are at the main one's lattice constant, so part of their spread is strain. In graphene and h-BN, RPBE gains about 0.8 eV for each Å by which the sheet's bonds lengthen in all, which can be most of a low barrier, and rev-vdW-DF2 a third of that. On the chalcogenides that turns the relaxations' noise into up to 0.01 eV, or all of helium's well. "], "members": [{"member": "no defect", "r²SCAN+rVV10": -0.009, "HSE06+D3(BJ)": -0.009, "rev-vdW-DF2": -0.02, "RPBE+D3(0)": -0.028}, {"member": "one Te vacancy in the upper face", "r²SCAN+rVV10": -0.019, "HSE06+D3(BJ)": -0.029, "rev-vdW-DF2": -0.028, "RPBE+D3(0)": -0.037}], "agreement": {"margin": 0.02, "all methods": {"on_each_member's_sign": {"agree": 0, "disagree": 0, "too_close_to_tell": 2}, "on_each_pair's_order": {"agree": 0, "disagree": 0, "too_close_to_tell": 1}}, "HSE06+D3(BJ) against r²SCAN+rVV10": {"on_each_member's_sign": {"agree": 0, "disagree": 0, "too_close_to_tell": 2}, "on_each_pair's_order": {"agree": 0, "disagree": 0, "too_close_to_tell": 1}, "mean_difference": -0.005, "mean_absolute_difference_as_percent_of_the_mean_size": null, "mean_absolute_difference_in_changes_between_members_as_percent_of_their_mean_size": null}, "rev-vdW-DF2 against r²SCAN+rVV10": {"on_each_member's_sign": {"agree": 0, "disagree": 0, "too_close_to_tell": 2}, "on_each_pair's_order": {"agree": 0, "disagree": 0, "too_close_to_tell": 1}, "mean_difference": -0.01, "mean_absolute_difference_as_percent_of_the_mean_size": null, "mean_absolute_difference_in_changes_between_members_as_percent_of_their_mean_size": null}, "RPBE+D3(0) against r²SCAN+rVV10": {"on_each_member's_sign": {"agree": 0, "disagree": 0, "too_close_to_tell": 2}, "on_each_pair's_order": {"agree": 0, "disagree": 0, "too_close_to_tell": 1}, "mean_difference": -0.0185, "mean_absolute_difference_as_percent_of_the_mean_size": null, "mean_absolute_difference_in_changes_between_members_as_percent_of_their_mean_size": null}}}]}